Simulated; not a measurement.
{"formula": "In(SeO3)(OH)", "space_group": "P-1", "property": "point defect", "of": {"defect": "F on O's site", "site": ["O", "2i", 0.3549, 0.8826, 0.3148]}, "method": {"name": "HSE06 supercell at one k-point, with the atoms held where r²SCAN left them after a search in PBEsol, and corrected for its size", "program": "VASP 6.6.1, with our DFT code for the band gap and the permittivities, and pydefect 0.10.1 for the correction"}, "notes": ["The study in r²SCAN has these doubts. A charge more negative than −1 would be unusual for this defect, and isn't counted. Its last electrons may be trapped on the host's atoms beside it. Whether a charge more negative than −1 is stable isn't known, since that turns on an energy that this method can't give. The hybrid ran only on its structures, so a level beside a charge of −2 isn't settled here either.", "Only the nearest neighbours are listed, so longer bonds may be left out.", "The remaining notes are on the crystal's structure and ground state.", "The gap in r²SCAN is typically 20 to 30% too narrow, by our tests."], "caution": "Some of these results are doubtful; see the notes after them.", "values": {"host_band_gap_eV": 5.17, "stable_charges": [1, 0, -1], "further_charges_may_be_stable": true, "transition_levels": [{"charges": "+1/0", "above_valence_band_eV": 3.48, "below_conduction_band_eV": 1.69}, {"charges": "0/-1", "above_valence_band_eV": 3.49, "below_conduction_band_eV": 1.68}]}, "structure": {"cell": {"a": 5.686, "b": 8.051, "c": 8.171, "alpha": 87.96, "beta": 79.69, "gamma": 83.1}, "sites": [["In", "2i", 0.1075, 0.0211, 0.1857], ["In", "2i", 0.308, 0.6853, 0.4862], ["H", "2i", 0.1564, 0.2393, 0.3918], ["H", "2i", 0.4873, 0.0792, 0.6972], ["Se", "2i", 0.102, 0.3596, 0.765], ["Se", "2i", 0.4285, 0.7297, 0.8817], ["O", "2i", 0.0082, 0.2146, 0.3598], ["O", "2i", 0.1432, 0.1565, 0.7074], ["O", "2i", 0.151, 0.5647, 0.3056], ["O", "2i", 0.1677, 0.8656, 0.959], ["O", "2i", 0.3269, 0.4367, 0.615], ["O", "2i", 0.3549, 0.8826, 0.3148], ["O", "2i", 0.36, 0.1806, 0.0469], ["O", "2i", 0.4737, 0.7852, 0.678]], "relaxed_in": "r²SCAN", "starting_structure": "a calculated one from the Materials Project"}, "ground_state": {"method": "r²SCAN", "program": "our DFT code", "energy_above_hull_meV_per_atom": 0, "magnetic_order": "none"}, "notes_on_the_results": {"notes": ["Charges from +1 to −3 were calculated, in a supercell of 84 atoms whose images lie 10.4 Å apart. There, at one mean-value k-point, away from Γ, VASP relaxed 20 defect structures with PBEsol, and then, with r²SCAN, the best at each charge that the defect held. A relaxation stops, often at its first step in the second functional, once it is predicted to gain under 4 meV more in the first or 8 meV in the second, and that gain is counted. One that runs out of steps may have up to 50 meV left. The size correction (after Kumagai and Oba) uses a static permittivity of 6.8 to 9.3 by axis. Of three sites it is on the one that is lowest at a charge of +1, by 0.47 and 0.55 eV in PBEsol. Its other charges were started only there, and on another site its levels may differ. Of the eight sites that O has, only three were calculated.", "VASP then ran HSE06 on five of the defect's structures and on the perfect cell, with the atoms held. Those are the states that were stable in r²SCAN or might become so, and the hybrid hasn't tested any other charge. The valence-band top is the perfect cell's highest level, moved by r²SCAN's step from its k-point to the true top, and the gap of 5.2 eV is HSE06's by our DFT code.", "As the Fermi level rises through the gap, the defect's charge seems to go from +1 to 0, then −1, then −2. (+1/0) lies 3.48 eV above the valence-band top and 1.69 eV below the conduction-band bottom. (0/−1) lies 3.49 eV above the valence-band top and 1.68 eV below the conduction-band bottom. (−1/−2) isn't settled, and came out 4.77 eV above the valence-band top and 0.39 eV below the conduction-band bottom.", "Counting from the valence-band top, the study from r²SCAN's energies, in the same gap, has (+1/0) at 3.32 eV; (0/−1) at 3.46 eV; (−1/−2) at 4.58 eV. Not all of that study's levels are settled.", "At a charge of +1, it has 1 H at 1.59 Å and 2 In at 2.17 to 2.21 Å, where O had 1 H at 0.97 Å and 2 In at 2.09 Å, and one H atom has moved 0.8 Å away from the defect's site. At a charge of 0, with one unpaired electron and 57% of the atoms' spin on one Se, it has 1 H at 2.01 Å and 2 In at 2.14 Å, where O had 1 H at 0.97 Å and 2 In at 2.09 Å, and one H atom has moved 1.1 Å away from the defect's site. At a charge of −1, it has 2 In at 2.14 Å, where O had 1 H at 0.97 Å and 2 In at 2.09 Å (of which 1 H is now 2.63 Å away), and one H atom has moved 1.8 Å away from the defect's site. At a charge of −2, with one unpaired electron and 62% of the atoms' spin on one Se, it has 2 In at 2.11 to 2.15 Å, where O had 1 H at 0.97 Å and 2 In at 2.09 Å (of which 1 H is now 2.71 Å away), and one H atom has moved 2.0 Å away from the defect's site.", "At a charge of −3 at least one starting structure didn't settle, or rearranged the whole cell, and is left out.", "The charge 0 is stable by only 0.01 eV, which is within this method's error, so it may not be stable at all. HSE06 often makes so wide a gap too narrow, by a few tenths of an eV or, in the widest, by over 2 eV, so levels may lie further from one edge or both than is given, and one just inside the true gap may be missed.", "The remaining notes are on the crystal's structure and ground state.", "Learned potentials relaxed some other structures of this formula and put them higher, and DFT didn't calculate them, so one may still be lower."], "on_the_method": {"known_error": "Twenty donors' levels were 0.13 eV from measured ones on average, but the eight deeper than 0.1 eV were 0.3 off and the worst 1.2."}}, "run_times": {"this_property": ["Our DFT code, r²SCAN single point (28 atoms, 32 k-points): 9 s on 16 vCPUs (AMD EPYC).", "Our DFT code, HSE06 single point (28 atoms, 18 k-points): 1.7 min on 16 vCPUs (AMD EPYC).", "Our DFT code, r²SCAN single point with band energies (28 atoms, 60 k-points, bands at 4 k-points): 10 s on 16 vCPUs (AMD EPYC).", "Our DFT code, r²SCAN DFPT Γ-point phonons, permittivity and Born charges with their ground state (28 atoms, 32 k-points, further k-points of its own for the field's response): 90 s on 16 vCPUs (AMD EPYC).", "pydefect, finite-size charge corrections, 26 runs: 1 to 3 s each on 4 vCPUs, summing to 66 s.", "Its runs, timed or not, include those on the perfect crystal, and the semilocal search for the defect's structures."]}}